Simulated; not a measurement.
{"series": "Single impacts of Ar on bare monoclinic HfO₂(-111), after adding 10.7 HCl per nm², along the normal, aimed at a point 0.1 Å from the highest Hf atom", "what_changes": "the impact's energy", "about": "These values are gathered from the members' own records, and the series may have further members that aren't given here. A pair of members is compared in the methods that have both. The methods disagree on it if two put it in opposite orders, each by more than any stated margin, and it's otherwise too close to tell if one is within that margin. Signs are counted likewise. A percentage is null where the mean size is within the margin. Agreement between methods doesn't show that they're right.", "quantities": [{"quantity": "the projectile's greatest depth beneath the host's highest atom, in Å", "methods_and_checks": ["Each value is from one trajectory of a neutral atom into a slab at rest, by Born–Oppenheimer dynamics in VASP in the functional that is named. It hasn't been checked against measurements."], "members": [{"member": "25 eV", "note": "Its own record lists a doubt.", "r²SCAN": -1.76}, {"member": "50 eV", "note": "Its own record lists a doubt.", "r²SCAN": -1.29}]}, {"quantity": "the greatest kinetic energy of any of the slab's atoms, in eV", "methods_and_checks": ["Each value is from one trajectory of a neutral atom into a slab at rest, by Born–Oppenheimer dynamics in VASP in the functional that is named. It hasn't been checked against measurements."], "members": [{"member": "25 eV", "note": "Its own record lists a doubt.", "r²SCAN": 9.42}, {"member": "50 eV", "note": "Its own record lists a doubt.", "r²SCAN": 19.38}]}, {"quantity": "the potential energy at the step with the greatest force on the projectile, in eV", "methods_and_checks": ["Single points in VASP on structures from one r²SCAN trajectory for each member, counted from the slab at rest and the projectile far away. All the methods share those structures, and what an impact leaves is partly chance, so their agreement doesn't make a jump between members a trend. No such energy has been checked against a measurement."], "members": [{"member": "25 eV", "note": "Its own record lists a doubt.", "r²SCAN": 7.52, "r²SCAN+rVV10": 7.43, "PBEsol": 6.9, "RPBE": 7.67}, {"member": "50 eV", "note": "Its own record lists a doubt.", "r²SCAN": 20.68, "r²SCAN+rVV10": 20.54, "PBEsol": 19.56, "RPBE": 21.06}], "agreement": {"margin": 0.2, "all methods": {"on_each_member's_sign": {"agree": 2, "disagree": 0}, "on_each_pair's_order": {"agree": 1, "disagree": 0}}, "r²SCAN+rVV10 against r²SCAN": {"on_each_member's_sign": {"agree": 2, "disagree": 0}, "on_each_pair's_order": {"agree": 1, "disagree": 0}, "mean_difference": -0.115, "mean_absolute_difference_as_percent_of_the_mean_size": 0.8, "mean_absolute_difference_in_changes_between_members_as_percent_of_their_mean_size": 0.4}, "PBEsol against r²SCAN": {"on_each_member's_sign": {"agree": 2, "disagree": 0}, "on_each_pair's_order": {"agree": 1, "disagree": 0}, "mean_difference": -0.87, "mean_absolute_difference_as_percent_of_the_mean_size": 6.2, "mean_absolute_difference_in_changes_between_members_as_percent_of_their_mean_size": 3.8}, "RPBE against r²SCAN": {"on_each_member's_sign": {"agree": 2, "disagree": 0}, "on_each_pair's_order": {"agree": 1, "disagree": 0}, "mean_difference": 0.265, "mean_absolute_difference_as_percent_of_the_mean_size": 1.9, "mean_absolute_difference_in_changes_between_members_as_percent_of_their_mean_size": 1.7}}}]}